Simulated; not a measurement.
{"formula": "CsBe2UCl8", "space_group": "R-3", "property": "Bader charges", "method": {"name": "r²SCAN+U (U = 1 eV on uranium), with Bader's analysis of the density", "program": "our DFT code", "known_error": "In our tests on over 100 crystals, our DFT code's and VASP's mean charges of an element differed by 0.01 e in the median, and by about 0.3 e at most, in perchlorates, where our DFT code's match a calculation with all the electrons."}, "notes": ["Sites are numbered by element in the order of the structure's list, and are given only where an element's atoms differ by 0.05 e or more.", "A Bader charge is not an oxidation state: in a salt it's usually smaller, and in an alloy it also counts how the atoms share the space.", "Our own script averages the atoms' charges, and gives any maximum of the density on a bond between two like atoms of a non-metal or metalloid to those atoms.", "The values leave out spin–orbit coupling.", "The remaining notes are on the crystal's structure and ground state.", "The ground state's moments on uranium are the spins alone, without the orbital moments that spin–orbit coupling brings. The real moments on uranium, and their order, may be quite different, or they may vanish.", "In our tests on UO₂, CeO₂ and CeF₃, the gap in r²SCAN+U was about 1 to 3 eV too narrow (against the measured gaps in Chen and Kaltsoyannis, J. Phys. Chem. C 126, 11426, 2022; Lukens et al., Chemical Science, 2023; and Itoh et al., Journal of Luminescence, 2009).", "With spin–orbit coupling a gap in r²SCAN+U is usually too narrow, so it needn't be nearer the real one than the gap without.", "r²SCAN+U can choose the wrong magnetic order, or give one to a crystal that really has none."], "caution": "The crystal's structure or ground state is in some doubt; see the notes after the results.", "values": {"mean_charges_e": {"Cs": 0.9, "Be": 1.73, "U": 2.18, "Cl": -0.82}, "charges_of_unlike_sites_e": {"Cl1": -0.86, "Cl2": -0.8}, "mean_basin_volumes_Å3": {"Cs": 38.9, "Be": 1.8, "U": 22.1, "Cl": 33.1}}, "structure": {"cell": {"a": 6.308, "c": 28.801}, "sites": [["Cs", "3a", 0, 0, 0], ["Be", "6c", 0, 0, 0.25], ["U", "3b", 0, 0, 0.5], ["Cl", "6c", 0, 0, 0.3171], ["Cl", "18f", 0.0129, 0.3127, 0.7761]], "relaxed_in": "r²SCAN+U (U = 1 eV on uranium)", "starting_structure": "a calculated one from the Alexandria database"}, "ground_state": {"method": "r²SCAN+U", "program": "our DFT code", "energy_above_hull_meV_per_atom": 44, "magnetic_order": "ferromagnetic", "kind_of_order_is_decided_in_this_method": false}, "notes_on_the_results": {"notes": ["The remaining notes are on the crystal's structure and ground state.", "The magnetic order is undecided, since the lowest states are too close to rank with confidence."]}, "run_times": {"this_property": ["Our DFT code, r²SCAN+U single point with Bader charges (12 atoms, 196 k-points, spin-polarised): 34 s on 16 vCPUs (Intel Xeon)."]}}